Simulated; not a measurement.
{"formula": "BaPbBe2F8", "space_group": "C2/m", "property": "relaxed structure and formation energy", "method": {"name": "r²SCAN", "program": "dft", "known_error": "On oxides and halides in our tests, it missed measured formation enthalpies by 0.07 eV per atom and volumes by 1% on average. Its competing phases and elements may have used any of our builds. Put on one zero, their energies agreed within 0.13 meV per atom in nine of ten, but about one magnetic run in fifty ended in another state."}, "notes": ["The values with spin–orbit coupling rest on a further run, with no atom moved. All the others leave it out. In our tests on four compounds of Pb, formation energies lay 0.12 eV per atom below measured enthalpies on average without the coupling, and 0.03 below with it.", "The hull is built from a list of measured and predicted phases of these elements, in the same method. Most of those were relaxed by a learned potential and then loosely by DFT, which in a few left the potential's cell as it was.", "Without spin–orbit coupling, which lowers free atoms of Tl, Pb, Bi and Po, the cohesive energy is too high.", "A label such as F1 counts that element's sites, in the structure's order.", "The formation energy is relative to bcc Ba, fcc Pb, hcp Be and F₂ molecules.", "Our list of phases has no other structure of this formula, so none was compared.", "Without spin–orbit coupling, the gap in r²SCAN of a halide of Tl or Pb is typically about 10% too narrow.", "With spin–orbit coupling a gap in r²SCAN is usually too narrow, so it needn't be nearer the real one than the gap without."], "structure": {"cell": {"a": 7.753, "b": 5.324, "c": 8.622, "beta": 91.98}, "sites": [["Ba", "2a", 0, 0, 0], ["Pb", "2c", 0, 0, 0.5], ["Be", "4i", 0.4152, 0, 0.7416], ["F", "4i", 0.3095, 0, 0.5862], ["F", "4i", 0.3239, 0, 0.9007], ["F", "8j", 0.0281, 0.2605, 0.7418]], "relaxed_in": "r²SCAN", "before_relaxation": {"source": "a calculated one from the Alexandria database", "space_group": "C2/m", "cell": {"a": 8.164, "b": 5.473, "c": 8.665, "beta": 91.75}, "sites": [["Ba", "2a", 0, 0, 0], ["Pb", "2c", 0, 0, 0.5], ["Be", "4i", 0.396, 0, 0.7423], ["F", "4i", 0.2905, 0, 0.5901], ["F", "4i", 0.3098, 0, 0.9023], ["F", "8j", 0.0044, 0.2632, 0.7405]]}}, "values": {"formation_energy_eV_per_atom": -3.444, "energy_above_hull_meV_per_atom": 59, "cohesive_energy_eV_per_atom": 5.07, "band_gap_eV": 6.1, "gap_is_direct": true, "least_direct_gap_eV": 6.1, "density_g_per_cm3": 4.8, "volume_Å3_per_atom": 14.82, "magnetic_order": "none", "formation_energy_with_spin_orbit_eV_per_atom": -3.411, "band_gap_with_spin_orbit_eV": 5.47, "least_direct_gap_with_spin_orbit_eV": 5.47, "dimensions_of_bonding": 3, "is_polar": false, "nearest_neighbours_Å": {"Be–F": 1.55, "Pb–F": 2.49, "Ba–F": 2.64}, "neighbours": {"Ba": "10 F (4 at 2.64, 2 at 2.68 and 4 at 3.10 Å)", "Pb": "6 F (2 at 2.49 and 4 at 2.51 Å)", "Be": "4 F (3 at 1.55 and 1 at 1.57 Å) [BeF₄ tetrahedron, angles 106 to 121°]", "F1": "1 Be at 1.55 Å and 1 Pb at 2.49 Å", "F2": "1 Be at 1.57 Å and 3 Ba (1 at 2.68 and 2 at 3.10 Å)", "F3": "1 Be at 1.55 Å, 1 Pb at 2.51 Å and 1 Ba at 2.64 Å"}, "shortest_distances_of_other_pairs_Å": {"Pb–Be": 3.46, "Ba–Be": 3.52}, "lowest_mixture_of_other_formulas": [{"formula": "BaBeF4", "space_group": "Pnma", "share_of_atoms": 0.5, "formation_energy_eV_per_atom": -3.941, "structure_is_from": "the Materials Project"}, {"formula": "PbBeF4", "space_group": "P2_1/c", "share_of_atoms": 0.5, "formation_energy_eV_per_atom": -3.066, "structure_is_by_analogy": true}], "energy_above_that_mixture_meV_per_atom": 59}, "notes_on_the_results": {"notes": ["DFT reaches this structure both by itself and after a learned potential has taken the relaxation's first steps. No distortion of lower symmetry was looked for, except any that an order of spins or orbitals brings, so the crystal may be unstable against one.", "Through its 10 F, Ba shares edges with 6 Ba, 2 Pb and 4 Be, and corners with 2 Be. Through its 6 F, Pb shares edges with 2 Ba, and corners with 6 Be. Through its 4 F, Be shares edges with 2 Ba, and corners with 1 Ba and 3 Pb.", "No moments survive from a start with parallel spins.", "The band gap is direct, at the zone-boundary point k = (0.5, 0.5, −0.5). Here k is in the reciprocal axes of the conventional cell."]}, "run_times": {"relaxation_and_ground_state": ["The learned potential PET-MAD, first guess at the structure, which DFT may not use (12 atoms): 9 s on 4 vCPUs (AMD EPYC).", "r²SCAN single point, 3 runs (12 atoms): from 7 s (36 k-points) to 17 s (50 k-points, spin-polarised) on 4 vCPUs (Intel Xeon), summing to 41 s.", "r²SCAN relaxation, 3 runs (12 atoms): from 14 s (36 k-points, 5 steps) to 26 s (50 k-points, 7 steps) on 4 vCPUs (Intel Xeon), summing to 62 s.", "r²SCAN relaxation (12 atoms, 256 k-points, 2 steps): 7 s on 16 vCPUs (Intel Xeon).", "r²SCAN single point with band energies (12 atoms, 50 k-points, bands at 106 k-points): 15 s on 16 vCPUs (Intel Xeon).", "r²SCAN single point with band energies (12 atoms, 50 k-points, bands at 23 k-points): 11 s on 4 vCPUs (Intel Xeon).", "r²SCAN+SOC single point with band energies, 2 runs (12 atoms, 36 k-points): 12 s (bands at 11 k-points) and 28 s (with a search for the band edges over many further k-points) on 16 vCPUs (Intel Xeon).", "Together these used 25 vCPU-minutes."]}}